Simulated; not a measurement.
{"formula": "Sr3Ir2Ga9", "space_group": "Immm", "property": "Mössbauer parameters", "of": {"nucleus": "193Ir"}, "method": {"name": "r²SCAN", "program": "dft", "known_error": "These runs use's own PAW data, which differ from the ground state's."}, "notes": ["Spin–orbit coupling is left out, which can move the gradients at and beside Ir. In our tests it moved some heavy elements' by next to nothing, and Bi's in Bi₂Se₃ by over half."], "values": {"sites": {"Ir": {"isomer_shift_mm_per_s": -0.19, "quadrupole_splitting_mm_per_s": 2.91, "Vzz_1e21_V_per_m2": 18.5, "asymmetry": 0.31, "Vzz_axis": "along b"}}}, "structure": {"cell": {"a": 4.311, "b": 10.441, "c": 12.706}, "sites": [["Sr", "2a", 0, 0, 0], ["Sr", "4i", 0, 0, 0.3181], ["Ir", "4h", 0, 0.2394, 0.5], ["Ga", "2d", 0.5, 0, 0.5], ["Ga", "8l", 0, 0.2859, 0.1145], ["Ga", "8l", 0, 0.3479, 0.3247]], "relaxed_in": "r²SCAN", "starting_structure": "a calculated one from the Alexandria database"}, "ground_state": {"method": "r²SCAN", "program": "dft", "energy_above_hull_meV_per_atom": 91, "magnetic_order": "none"}, "notes_on_the_results": {"notes": ["The parameters are for atoms at rest. Velocities are for the γ ray of 73 keV. The splitting has the sign of eQVzz, for the ground level's tabulated quadrupole moment Q of +751 mb (Stone, IAEA, INDC(NDS)-0833, 2021).", "By Löwdin's projections in the DFT code, Ir's d orbitals hold 8.14 electrons, and dxy + dx²−y² − (dxz + dyz)/2 − dz² is −0.21, with z along the axis of Vzz. These counts move charge from anions to cations, so they compare only between sites with like neighbours, and to about 0.03 electron. A positive imbalance makes Vzz more positive, but uneven p orbitals, which aren't counted, often outweigh it.", "The isomer shift is against Ir metal, from the density at the nucleus by a straight line that is fitted to the measured shifts of 7 sites. So few sites make the known error itself unsure, and five of them are complex ions, which we calculated in salts of our own choice."]}, "run_times": {"this_property": ["r²SCAN single point with electric field gradients (14 atoms, 648 k-points): 51 s on 4 vCPUs (Intel Xeon).", "r²SCAN single point with electric field gradients on a coarser k-mesh as a check (14 atoms, 324 k-points): 96 s on 4 vCPUs (Intel Xeon).", "r²SCAN single point (14 atoms, 324 k-points): 17 s on 16 vCPUs (AMD EPYC).", "Together these used 14 vCPU-minutes."]}}